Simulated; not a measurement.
{"formula": "RbK2ZnH5", "space_group": "I4/mcm", "property": "effective masses", "method": {"name": "r²SCAN without spin–orbit coupling or phonons, as the bare bands' conductivity masses, averaged over each edge's carriers at 300 K", "program": "The DFT code and BoltzTraP2 26.3.1", "known_error": "In our tests against HSE06 with spin–orbit coupling, r²SCAN's mean masses were 8% off for the electrons of 12 semiconductors and 13% off for the holes of nine, which were mostly too light."}, "notes": ["A carrier's mass is the harmonic mean over directions.", "The distance to the next band is the least at one k-point, among the states within 0.1 eV of the edge.", "Coordinates of k are in the reciprocal axes of the conventional cell.", "The remaining notes are on the crystal's structure and ground state.", "The gap in r²SCAN is typically 20 to 30% too narrow, by our tests."], "values": {"electron_mass_mₑ": 0.71, "electron_masses_by_direction_mₑ": {"in the ab plane": 0.84, "along c": 0.54}, "electron_density_of_states_mass_mₑ": 1.7, "effective_density_of_conduction_states_at_300_K_per_cm3": 5.6e+19, "conduction_bottom_at": "near k = (0.27, 0, 0)", "distance_to_the_next_conduction_band_eV": 0.0, "hole_mass_mₑ": 1.7, "hole_masses_by_direction_mₑ": {"in the ab plane": 2.9, "along c": 0.91}, "hole_density_of_states_mass_mₑ": 1.8, "effective_density_of_valence_states_at_300_K_per_cm3": 5.9e+19, "valence_top_at": "Γ", "distance_to_the_next_valence_band_eV": 0.63}, "structure": {"cell": {"a": 7.545, "c": 11.351}, "sites": [["Rb", "4a", 0, 0, 0.25], ["K", "8h", 0.1785, 0.6785, 0], ["Zn", "4b", 0, 0.5, 0.25], ["H", "4c", 0, 0, 0], ["H", "16l", 0.1232, 0.6232, 0.3375]], "relaxed_in": "r²SCAN", "starting_structure": "a calculated one from the Alexandria database"}, "ground_state": {"method": "r²SCAN", "program": "dft", "energy_above_hull_meV_per_atom": 0, "magnetic_order": "none"}, "run_times": {"this_property": ["r²SCAN single point with band energies, 2 runs (18 atoms, 3×3×3 k-mesh): 5 s (bands at 1 k-point) and 8 s (bands at 27 k-points) on 4 vCPUs.", "r²SCAN single point with band energies, 5 runs (18 atoms, 3×3×3 k-mesh): from 8 s (bands at 43 k-points) to 11 s (bands at 320 k-points) on 16 vCPUs, summing to 48 s.", "BoltzTraP2, band interpolation and Boltzmann transport (18 atoms, 5 bands, 352 irreducible k-points): 10 s on 4 vCPUs (Intel Xeon).", "Together these used 14 vCPU-minutes."]}}